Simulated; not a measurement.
{"formula": "CaInP", "space_group": "P3m1", "property": "band gap", "method": {"name": "HSE06, without phonons or spin–orbit coupling, but for the values that name the coupling", "program": "dft", "known_error": "In our tests on 27 semiconductors to which it gave under 1 eV, HSE06 missed the measured gap by 0.2 eV on average."}, "notes": ["HSE06's band edges were sought on its k-mesh, at points where the ground state's bands lie at or near their edges, and where its own levels pointed to a narrower gap. So a place that symmetry doesn't fix is usually taken from those bands, and is only rough.", "Coordinates of k are in the reciprocal axes of the conventional cell."], "values": {"band_gap_eV": 0.83, "gap_type": "indirect", "valence_top_at": "A", "conduction_bottom_at": "near k = (0.42, 0, 0.13)", "least_direct_gap_eV": 1.57, "least_direct_gap_at": "A", "band_gap_with_spin_orbit_eV": 0.82}, "structure": {"cell": {"a": 4.037, "c": 5.443}, "sites": [["Ca", "1a", 0, 0, 0], ["In", "1b", "1/3", "2/3", 0.4602], ["P", "1c", "2/3", "1/3", 0.7043]], "relaxed_in": "r²SCAN+rVV10", "starting_structure": "a calculated one from the Alexandria database"}, "ground_state": {"method": "r²SCAN+rVV10", "program": "dft", "energy_above_hull_meV_per_atom": 109, "band_gap_eV": 0.72, "magnetic_order": "none"}, "notes_on_the_results": {"notes": ["The gap with spin–orbit coupling is HSE06's, less the 0.01 eV that the coupling takes from the gap in r²SCAN on this structure."]}, "run_times": {"this_property": ["HSE06 single point with band energies (3 atoms, 240 k-points, bands at 3 k-points): 19 s on 16 vCPUs (Intel Xeon).", "r²SCAN single point, 2 runs (3 atoms): 6 s (486 k-points) and 7 s (144 k-points) on 4 vCPUs (Intel Xeon).", "r²SCAN single point with band energies, 3 runs (3 atoms, 288 k-points): from 5 s (bands at 33 k-points) to 13 s (bands at 209 k-points) on 4 vCPUs (Intel Xeon), summing to 23 s.", "r²SCAN+SOC single point with band energies (3 atoms, 240 k-points, with a search for the band edges over many further k-points): 15 s on 4 vCPUs (Intel Xeon).", "Together these used 8.5 vCPU-minutes.", "Of these, the runs added for a study of the band edges with spin–orbit coupling (methods run: r²SCAN, r²SCAN+SOC) used 3.4 vCPU-minutes.", "A calculation may also rest on runs that weren't added for it."]}}